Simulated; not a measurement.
{"formula": "Ba2Ni3F10", "space_group": "C2/m", "property": "lattice thermal conductivity", "of": {"temperature_K": 300}, "method": {"name": "the phonons' Boltzmann equation with three-phonon, four-phonon and isotope scattering but none by spins, and wave-like tunnelling between branches, on forces from r²SCAN+U", "program": "The DFT code, phono3py 4.13 and FourPhonon 1.3, with our own scripts for the force constants", "known_error": "In our test of r²SCAN near 300 K on 7 crystals with such strongly damped phonons, it was typically a factor of 1.4 from the measured value, and mostly too low. None of those was a metal or a magnet, or held hydrogen."}, "notes": ["The conductivity is a mean over directions, for the perfect lattice as it is at 0 K, whether or not that survives to this temperature.", "The force constants were fitted to the forces in 36 randomly displaced supercells, with Born charges found by perturbation theory with PBEsol+U, on the crystal as relaxed in that, with a U of 6.2 eV on Ni.", "The forces are those of the antiferromagnetic state that was calculated, at 0 K. Heat that the spins carry is left out, and so is their scattering of phonons. That scattering would lower the lattice's part, above all where the spins are disordered. In our test at 300 K, MnF₂, MnO and MnTe, and NiO and Fe₂O₃ with a U, came out at 0.7 to 1.4 times their measured conductivities, but Cr₂O₃ at 3.4 times.", "The strongest bonds set the cubic forces' share, which says little of a loosely held atom.", "The carriers' medians are weighted by the heat that each mode carries, and that of the free path needn't be the product of the other two. These medians follow whichever modes still carry the heat, so more scattering can raise them.", "Branches are counted from the lowest at each wavevector.", "The phonons' mesh has 210 wavevectors, and a listed mode's share of the heat is that of all its equivalent wavevectors together. The modes nearest Γ also stand for the longer waves that the mesh misses, so their shares, and those of the lowest frequencies, depend on the mesh. The four-phonon rates are sampled at random, so the lifetime and share of a mode that is scattered mostly that way can be far off.", "Tunnelling between branches is in the conductivity, and is left out of the shares of the heat and of the medians.", "An element's sites are numbered in the order in which the structure lists them.", "The heat capacity and the diffusivity too are the vibrations' alone.", "Wavevectors q are in the reciprocal axes of the conventional cell.", "The remaining notes are on the crystal's structure and ground state.", "In our tests on five chlorides and bromides, the gap in r²SCAN with a U was up to 1.5 eV too narrow. We have tested no fluoride, whose gap may be several eV too narrow.", "r²SCAN+U can choose the wrong magnetic order, or give one to a crystal that really has none."], "caution": "Some of these results are doubtful; see the notes after them.", "values": {"conductivity_W_per_m_K": 1.5, "conductivity_by_axis_W_per_m_K": {"a": 1.5, "b": 1.6, "c": 1.3}, "principal_conductivities_W_per_m_K": [1.3, 1.5, 1.6], "isotopically_pure_conductivity_W_per_m_K": 1.5, "conductivity_in_100_nm_grains_W_per_m_K": 1.3, "conductivity_by_axis_within_one_100_nm_grain_W_per_m_K": {"a": 1.3, "b": 1.5, "c": 1.1}, "frequency_below_which_heat_is_carried_in_100_nm_grains_cm-1": {"50%": 48, "90%": 255}, "percent_of_heat_by_the_lowest_three_branches_in_100_nm_grains": 57, "lattice_thermal_diffusivity_mm2_per_s": 0.55, "isochoric_heat_capacity_MJ_per_m3_K": 2.71, "heat_carriers": {"median_free_path_nm": 12, "median_speed_km_per_s": 2.3, "median_lifetime_ps": 5.0, "percent_of_heat_capacity_that_carries_half_the_heat": 0.44}, "frequency_below_which_heat_is_carried_cm-1": {"50%": 41, "90%": 218}, "percent_of_heat_by_frequency_cm-1": {"0 to 50": 61, "50 to 100": 17, "100 to 150": 7, "150 to 200": 4, "200 to 250": 3, "250 to 300": 3, "300 to 350": 3, "over 350": 3}, "percent_of_heat_by_branch": {"1": 23, "2": 26, "3": 16, "4": 4, "5": 2, "6": 1, "7 to 90": 27}, "modes_that_carry_the_most_heat": [{"branch": 3, "at": "q = (1/3, 0, 0)", "equivalent_wavevectors": 2, "frequency_cm-1": 33, "speed_km_per_s": 4.9, "lifetime_ps": 23, "percent_of_heat": 8.1}, {"branch": 3, "at": "q = (0, 0, 1/5)", "equivalent_wavevectors": 2, "frequency_cm-1": 40, "speed_km_per_s": 4.2, "lifetime_ps": 11, "percent_of_heat": 4.1}, {"branch": 2, "at": "q = (0, 1/7, 0)", "equivalent_wavevectors": 2, "frequency_cm-1": 23, "speed_km_per_s": 2.8, "lifetime_ps": 22, "percent_of_heat": 3.5}, {"branch": 2, "at": "q = (1/3, 1/7, 0)", "equivalent_wavevectors": 4, "frequency_cm-1": 28, "speed_km_per_s": 2.6, "lifetime_ps": 12, "percent_of_heat": 2.8}, {"branch": 2, "at": "q = (1/3, 0, 0)", "equivalent_wavevectors": 2, "frequency_cm-1": 18, "speed_km_per_s": 2.8, "lifetime_ps": 25, "percent_of_heat": 2.7}, {"branch": 2, "at": "q = (1/3, 1/7, −1/5)", "equivalent_wavevectors": 4, "frequency_cm-1": 34, "speed_km_per_s": 2.6, "lifetime_ps": 11, "percent_of_heat": 2.6}, {"branch": 1, "at": "q = (1/3, 0, −1/5)", "equivalent_wavevectors": 2, "frequency_cm-1": 22, "speed_km_per_s": 2.5, "lifetime_ps": 20, "percent_of_heat": 2.6}, {"branch": 1, "at": "q = (0, 0, 1/5)", "equivalent_wavevectors": 2, "frequency_cm-1": 21, "speed_km_per_s": 2.4, "lifetime_ps": 20, "percent_of_heat": 2.5}], "heat_capacity_weighted_anharmonic_linewidth_percent_of_frequency": 4.4, "cubic_forces_at_classical_thermal_displacements_percent_of_harmonic": 22, "four_phonon_percent_of_heat_carrying_phonons_scattering": 23, "tunnelling_percent_of_conductivity": 37}, "structure": {"cell": {"a": 18.574, "b": 5.948, "c": 7.811, "beta": 111.76}, "sites": [["Ba", "4i", 0.1146, 0, 0.7213], ["Ba", "4i", 0.2181, 0, 0.3145], ["Ni", "4g", 0, 0.2465, 0], ["Ni", "4i", 0.3225, 0, 0.9811], ["Ni", "4i", 0.4258, 0, 0.5398], ["F", "4e", 0.25, 0.25, 0], ["F", "4h", 0, 0.2729, 0.5], ["F", "4i", 0.0171, 0, 0.1839], ["F", "4i", 0.2631, 0, 0.7155], ["F", "4i", 0.3669, 0, 0.2565], ["F", "4i", 0.4798, 0, 0.8155], ["F", "8j", 0.1119, 0.2408, 0.0293], ["F", "8j", 0.1492, 0.2609, 0.4741]], "relaxed_in": "r²SCAN+U (U = 2.4 eV on Ni)", "starting_structure": "a measured one from the Crystallography Open Database"}, "ground_state": {"method": "r²SCAN+U", "program": "dft", "energy_above_hull_meV_per_atom": 0, "magnetic_order": "antiferromagnetic"}, "notes_on_the_results": {"notes": ["The direction of the lowest principal value lies 3° from c.", "The conductivity would be 29% higher without four-phonon scattering, and unchanged in the relaxation-time approximation.", "Our own correction for the longest sound waves, which phono3py's mesh samples poorly, gives 11% of the conductivity.", "The grains' walls are taken to scatter every phonon. The conductivity in grains includes 0.54 W/(m K) of tunnelling, which was calculated again with the walls' scattering added to the modes' widths. The values by axis within one grain include tunnelling.", "Tunnelling isn't calculated again for the mean values without four-phonon scattering and with one isotope of each element, but is held at 0.54 W/(m K).", "By the fitted force constants, the lowest optical mode at Γ is 48 cm⁻¹, with 67% of its kinetic energy on F (25% on F4 and 14% on F5) and 32% on Ba (23% on Ba2); and the lowest mode of the waves that double the cell, at the zone-boundary point q = (1, 0, 0), is 33 cm⁻¹, with 64% of its kinetic energy on F (19% on F4 and 17% on F5) and 34% on Ba (27% on Ba2). Under 40 cm⁻¹ the fit can be off by tens of cm⁻¹, and can hide a weak instability. A mode can be low because its atoms are heavy, so these shares needn't show which atom is held most loosely.", "At 300 K its phonons are strongly damped. Heat then also shifts their frequencies, which is left out, and can change the value by a third or more.", "A separate calculation of its harmonic spectrum, by frozen waves, found no imaginary mode at its own wavevectors."]}, "run_times": {"this_property": ["Drawing of randomly displaced supercells: 6 s on 4 vCPUs (AMD EPYC).", "r²SCAN+U single point, 40 runs (spin-polarised): from 41 s (180 atoms, 1 k-point) to 4.6 min (300 atoms, 2 k-points) on 16 vCPUs (AMD EPYC), summing to 86 min.", "PBEsol+U single point, 2 runs (60 atoms, spin-polarised): 23 s (16 k-points) and 56 s (54 k-points) on 16 vCPUs (AMD EPYC).", "PBEsol+U relaxation (60 atoms, 16 k-points, spin-polarised, 5 steps): 50 s on 16 vCPUs (AMD EPYC).", "PBEsol+U single point with band energies, 2 runs (60 atoms, 54 k-points, spin-polarised): 88 s (bands at 19 k-points) and 1.9 min (bands at 38 k-points) on 16 vCPUs (AMD EPYC).", "PBEsol+U DFPT permittivity and Born charges with their ground state (60 atoms, 24 k-points, spin-polarised): 37 min on 32 vCPUs (AMD EPYC).", "phono3py and FourPhonon, phonon Boltzmann transport with three-phonon scattering and randomly sampled four-phonon processes, after a fit of force constants to given forces (30 atoms, 210 three-phonon q-points): 11 min on 16 vCPUs (AMD EPYC).", "Together these used 47 vCPU-hours."]}}